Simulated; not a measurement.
{"formula": "V6WCr2", "space_group": "P-1", "property": "Bader charges", "method": {"name": "r²SCAN, with Bader's analysis of the density", "program": "our DFT code", "known_error": "In our tests on over 100 crystals, our DFT code's and VASP's mean charges of an element differed by 0.01 e in the median, and by about 0.3 e at most, in perchlorates, where our DFT code's match a calculation with all the electrons."}, "notes": ["Sites are numbered by element in the order of the structure's list, and are given only where an element's atoms differ by 0.05 e or more.", "A Bader charge is not an oxidation state: in a salt it's usually smaller, and in an alloy it also counts how the atoms share the space.", "Our own script averages the atoms' charges, and gives any maximum of the density on a bond between two like atoms of a non-metal or metalloid to those atoms.", "Electrons between the atoms, as in an electride, count as an atom's unless the density has a maximum there.", "The values leave out spin–orbit coupling.", "The remaining notes are on the crystal's structure and ground state.", "r²SCAN puts the magnetic metals Cr, Fe and Co too low in energy beside many of their compounds, so one that has been made can seem unstable, most of all where that element is among its competing phases."], "caution": "The crystal's structure or ground state is in some doubt; see the notes after the results.", "values": {"mean_charges_e": {"V": 0.31, "W": -1.07, "Cr": -0.4}, "charges_of_unlike_sites_e": {"V1": 0.26, "V2": 0.33, "V3": 0.34}, "mean_basin_volumes_Å3": {"V": 12.1, "W": 19.4, "Cr": 14.1}}, "structure": {"cell": {"a": 2.594, "b": 6.535, "c": 7.258, "alpha": 79.74, "beta": 89.47, "gamma": 82.36}, "sites": [["V", "2i", 0.217, 0.3387, 0.1139], ["V", "2i", 0.3251, 0.0018, 0.6599], ["V", "2i", 0.4471, 0.6602, 0.229], ["W", "1a", 0, 0, 0], ["Cr", "2i", 0.1122, 0.6651, 0.5548]], "relaxed_in": "r²SCAN", "starting_structure": "a calculated one from the Alexandria database"}, "ground_state": {"method": "r²SCAN", "program": "our DFT code", "energy_above_hull_meV_per_atom": 41, "magnetic_order": "antiferromagnetic"}, "notes_on_the_results": {"notes": ["The remaining notes are on the crystal's structure and ground state.", "Only some starts reach its moments, and DFT often gives such a metal moments that the real one lacks, so this one's may not be real."]}, "run_times": {"this_property": ["Our DFT code, r²SCAN single point with Bader charges (18 atoms, 420 k-points, spin-polarised): 3.0 min on 16 vCPUs (AMD EPYC)."]}}